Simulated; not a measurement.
{"formula": "CuSO4", "space_group": "Pnma", "property": "relaxed structure and ground state", "method": {"name": "r²SCAN", "program": "ABINIT 10.8.3", "in_general": "The crystal is relaxed with density functional theory in ABINIT, a plane-wave PAW code, using r²SCAN, a meta-GGA functional, with spin. DFT starts from a learned potential's guess (PET-MAD or PET-OMat) where that lies near the starting structure, and from the starting structure too where the guess goes far. A few collinear magnetic orders are tried wherever a moment survives, and the relaxation keeps the starting symmetry unless such an order lowers it. All this is at 0 K, for perfectly ordered crystals, without zero-point energy, spin–orbit coupling, a Hubbard U or long-range dispersion forces. ABINIT's PAW files are the JTH set, which was made with PBE.", "caveats": ["With this program's PAW files, the formation energies of some oxides, nitrides and fluorides lay 0.04 to 0.07 eV per atom from another program's in tests."]}, "values": {"volume_Å3_per_atom": 11.36, "density_g_per_cm3": 3.89, "formation_energy_eV_per_atom": -1.194, "band_gap_eV": 1.15, "least_direct_gap_eV": 1.29, "magnetic_order": "antiferromagnetic", "net_spin_moment_μB_per_formula_unit": 0.0, "largest_atomic_spin_moment_μB": 0.71}, "structure": {"cell": {"a": 8.386, "b": 6.67, "c": 4.874}, "sites": [["Cu", "4a", 0, 0, 0], ["S", "4c", 0.184, 0.25, 0.4477], ["O", "4c", 0.1306, 0.25, 0.7309], ["O", "4c", 0.3665, 0.25, 0.4342], ["O", "8d", 0.1341, 0.0655, 0.3063]], "relaxed_in": "r²SCAN", "starting_structure": "a measured one from the Crystallography Open Database", "before_relaxation": {"space_group": "Pnma", "cell": {"a": 8.409, "b": 6.709, "c": 4.833}, "sites": [["Cu", "4a", 0, 0, 0], ["S", "4c", 0.1836, 0.25, 0.4498], ["O", "4c", 0.1293, 0.25, 0.7353], ["O", "4c", 0.3646, 0.25, 0.4385], ["O", "8d", 0.1328, 0.0674, 0.3083]]}}, "measured": ["Measured at an unlisted temperature: a = 8.409 Å, b = 6.709 Å and c = 4.833 Å (Wildner and Giester, Mineralogy and Petrology, 1988; COD 9009830). The relaxed volume is the same. In the measured cell, the relaxed fractional coordinates put every atom within 0.03 Å of its measured place."], "notes_on_the_results": {"notes": ["Relaxed CuSO₄: space group Pnma, 24 atoms in the primitive cell, 11.36 Å³ per atom, 3.89 g/cm³", "Neighbours: Cu has 6 O (2 at 1.92, 2 at 2.03 and 2 at 2.39 Å) [CuO₆ octahedron, uneven bonds, angles 76 to 104°]. S has 4 O (1 at 1.45, 2 at 1.47 and 1 at 1.53 Å). O1 has 1 S at 1.45 Å and 2 Cu at 2.39 Å. O2 has 1 S at 1.53 Å and 2 Cu at 2.03 Å. O3 has 1 S at 1.47 Å and 1 Cu at 1.92 Å (S–O–Cu 136°). The shortest Cu–Cu distance is 3.34 Å.", "Formation energy: −1.194 eV per atom, from fcc Cu (space group Fm-3m), orthorhombic S₈ (space group Fddd) and O₂ molecules.", "Magnetism: antiferromagnetic, with no net moment. Spins are opposed in all of the Cu–Cu pairs at 3.34 Å. The spins form alternating (010) layers, 3.3 Å apart. The moments within atomic spheres, whose radii are about 0.4 of each atom's shortest bond and so grow with it, are Cu ±0.71, O3 ±0.03 μB.", "This is the lowest state found from 13 collinear starts. On the structure relaxed from parallel spins, rougher runs with fewer k-points give the states these energies in meV per Cu, by the share of Cu–Cu pairs that are opposed: this order (all at 3.33 Å and none at 4.86 Å), −13.6; half at 3.33 Å and 2/3 at 4.86 Å, −12.2; all at 3.33 Å and 2/3 at 4.86 Å, −11.9; all at 3.33 Å and 1/3 at 4.86 Å, −9.8; parallel, 0. With each relaxed and with the full k-points, this state lies 14.3 meV per Cu below parallel spins. The list leaves out further states, from −8.9 up.", "Band gap (r²SCAN): 1.15 eV, indirect, from a point near k = (0, 0, 0.43) to the zone-boundary point k = (0, 0.5, 0). The least direct gap is 1.29 eV, at a point near k = (0.17, 0.19, 0). Here k is in the reciprocal axes of the conventional cell."]}, "run_times": {"this_calculation": ["ABINIT, r²SCAN single point, 20 runs: from 3.7 min (24 atoms, 36 k-points, light settings) to 34 min (24 atoms, 96 k-points, spin-polarised) on 16 vCPUs, summing to 6.8 h.", "The learned potential PET-OMat, finite-difference Hessian to precondition DFT's relaxation, 2 runs (24 atoms): 11 to 12 s each on 4 vCPUs.", "ABINIT, r²SCAN relaxation, 2 runs (24 atoms, spin-polarised): 40 min (24 k-points, 3 steps) and 2.0 h (54 k-points, 6 steps) on 16 vCPUs (AMD EPYC).", "ABINIT, r²SCAN single point with band energies (24 atoms, 72 k-points, bands at 163 k-points, spin-polarised): 53 min on 16 vCPUs (AMD EPYC).", "Together these used 166 vCPU-hours."]}}